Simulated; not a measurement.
{"formula": "Sr(SCN)2", "space_group": "C2/c", "property": "vacancy", "of": {"defect": "Sr vacancy", "charge": 0}, "method": {"name": "r²SCAN supercell, relaxed in a fixed cell", "program": "our DFT code", "known_error": "In 25 pure metals the vacancy's energy was 0.3 eV from the measured one on average and up to 1.1 eV off, and five vacancies other than O's in compounds with a gap were 0.2 to 1.1 eV too low; no alloy or metallic compound was checked, and of magnetic compounds only two oxides, whose O vacancies were 0.3 and 0.9 eV too high."}, "notes": ["It is in a supercell of 84 atoms that repeats every 10.0 Å.", "In the compound the chemical potential of Sr is at most its element's, and wherever it is lower, the vacancy costs less by as much.", "Only the neutral defect was calculated, though in a crystal with a gap a charged one may cost less.", "The remaining notes are on the crystal's structure and ground state.", "The gap in r²SCAN is typically 20 to 30% too narrow, by our tests."], "caution": "Some of these results are doubtful; see the notes after them.", "values": {"formation_energy_with_its_atom_put_in_its_element_eV": 9.03, "the_same_with_no_atom_moved_eV": 9.49, "element_as": "fcc Sr (space group Fm-3m, ferromagnetic in r²SCAN, unlike the real metal; the moments lower that metal by about 8 meV per Sr atom)", "change_of_net_moment_muB": 2.0, "is_lower_by_another_search": true}, "structure": {"cell": {"a": 10.012, "b": 6.613, "c": 8.127, "beta": 90.42}, "sites": [["Sr", "4e", 0, 0.095, 0.25], ["C", "8f", 0.1182, 0.3594, 0.8957], ["N", "8f", 0.0592, 0.2187, 0.9467], ["S", "8f", 0.2012, 0.4502, 0.3228]], "relaxed_in": "r²SCAN", "starting_structure": "a measured one from the Crystallography Open Database"}, "ground_state": {"method": "r²SCAN", "program": "our DFT code", "energy_above_hull_meV_per_atom": 144, "magnetic_order": "none"}, "notes_on_the_results": {"notes": ["Relaxing moves the nearest atoms: 4 N by 0.39 Å outwards on average; 4 S by 0.10 Å inwards on average.", "The crystal's gap in r²SCAN is 4.24 eV, and the vacancy leaves 2.0 empty states about 0.1 eV above the valence band.", "Many real oxides, nitrides and halides trap a hole on one or two anions beside a cation's vacancy, and a functional without exact exchange tends to spread it. So such a vacancy's empty levels may lie much deeper in the gap, and nothing here shows that it is a shallow acceptor.", "A learned potential (PET-OMat) gave DFT its first guess. It also pushed the atoms around this vacancy to look for other minima, and the lowest that it reached in that way led DFT to the same energy as another starting structure. From the undistorted crystal, DFT reached the same energy. Four further starting structures for DFT had a new bond between two of the vacancy's anions. Those gave no clearly lower form. Also relaxed: the same site from a starting structure with bonded anions, 0.15 eV higher (its largest move is S's 1.36 Å and its shortest new contact is N–S at 1.73 Å); the same site from a starting structure with bonded anions, 0.25 eV higher (its largest move is S's 1.34 Å and its shortest new contact is N–S at 1.73 Å).", "Our separate study of its charges, by VASP in the same functional, gave the neutral vacancy 8.68 eV against its element. So a lower form may have been missed here, though that study's supercell and single k-point may account for a few tenths of an eV."]}, "run_times": {"this_property": ["The learned potential PET-OMat, relaxations of a supercell with a vacancy (83 atoms, 1 defect position): 4.9 min on 16 vCPUs (AMD EPYC).", "Our DFT code, r²SCAN relaxation in a fixed cell, 13 runs (4 k-points): from 14 s (83 atoms, 7 steps) to 72 s (83 atoms, 11 steps) on 16 vCPUs, summing to 8.6 min.", "Our DFT code, r²SCAN single point, 27 runs (83 atoms): from 18 s to 56 s (both of those: 4 k-points, spin-polarised) on 16 vCPUs (AMD EPYC), summing to 15 min.", "Our DFT code, r²SCAN single point, 2 runs (14 atoms): 6 s (72 k-points) and 10 s (24 k-points) on 4 vCPUs (Intel Xeon).", "Together these used 7.7 vCPU-hours.", "Its runs, timed or not, include those on the perfect crystal, but not any shared ones behind its element's energy."]}}